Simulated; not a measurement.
{"formula": "Sr2NiBiN", "space_group": "P4/mmm", "property": "electric field gradients and quadrupole couplings", "method": {"name": "r²SCAN", "program": "our DFT code", "known_error": "In our tests on 74 crystals, 83 quadrupole couplings of various elements lay typically 10% from the measured ones, and within 25% four times in five, though small ones can be far off."}, "notes": ["The gradients are for atoms at rest. Vzz is the tensor's principal value of largest size. A coupling is the size of eQVzz/h, for the isotope's tabulated quadrupole moment Q (Stone, IAEA, INDC(NDS)-0833, 2021, and for Bi arXiv:2503.19488). The gradients are calculated with harder PAW data than usual, which can change the gradients at elements other than Bi by about a tenth.", "Spin–orbit coupling is left out, which can move the gradients at and beside Bi. In our tests it moved some heavy elements' by next to nothing, and Bi's in Bi₂Se₃ by over half.", "The gradient at Ni is less sure than the known error says. In our repeats of gradients over 0.3 × 10²¹ V/m² that passed our other checks, our DFT code's and VASP's sizes differed by over a quarter at 17 of 48 sites of Ni and 12 of 44 of Ir, against 4% of all others."], "caution": "Some of these results are doubtful; see the notes after them.", "values": {"sites": {"Sr": {"Vzz_1e21_V_per_m2": 6.66, "asymmetry": 0.35, "isotope": "87Sr", "quadrupole_coupling_size_MHz": 49.1, "highest_NQR_line_MHz": 8.11}, "Ni": {"Vzz_1e21_V_per_m2": 0.02}, "Bi": {"Vzz_1e21_V_per_m2": 80.5, "asymmetry": 0.0, "Vzz_axis": "along c (towards a neighbouring Bi)", "isotope": "209Bi", "quadrupole_coupling_size_MHz": 821, "highest_NQR_line_MHz": 137}, "N": {"Vzz_1e21_V_per_m2": -3.9, "asymmetry": 0.0, "isotope": "14N", "quadrupole_coupling_size_MHz": 1.93, "highest_NQR_line_MHz": 1.45}}}, "structure": {"cell": {"a": 5.752, "c": 3.551}, "sites": [["Sr", "2e", 0, 0.5, 0.5], ["Ni", "1a", 0, 0, 0], ["Bi", "1c", 0.5, 0.5, 0], ["N", "1b", 0, 0, 0.5]], "relaxed_in": "r²SCAN", "starting_structure": "a calculated one from the Alexandria database"}, "ground_state": {"method": "r²SCAN", "program": "our DFT code", "energy_above_hull_meV_per_atom": 78, "magnetic_order": "none"}, "notes_on_the_results": {"notes": ["By Löwdin's projections, Bi's p orbital along the axis of Vzz holds 1.01 electrons, and the two across it 1.35 each on average. These counts move charge from anions to cations, so they compare only between sites with like neighbours, and to about 0.03 electron. In our tests such counts followed large changes of a gradient, but not always those of about 10%.", "At Sr, Ni and N, a coarser mesh of k-points may change the gradient by up to a quarter, or by 0.04 × 10²¹ V/m² where it is small.", "At Ni the asymmetry comes out as 0.00, and 61Ni's coupling and highest NQR line as 0.064 and 0.032 MHz. Only Vzz is given as a value, and it shows only that the gradient is near zero, since in a metal so small a one may be mostly the k-mesh's noise."]}, "run_times": {"this_property": ["Our DFT code, r²SCAN single point with electric field gradients, 2 runs (5 atoms, 800 eV cutoff): 43 s (1,536 k-points) and 73 s (3,136 k-points) on 4 vCPUs (Intel Xeon).", "Our DFT code, r²SCAN single point (5 atoms, 720 k-points): 17 s on 4 vCPUs (Intel Xeon).", "Together these used 8.9 vCPU-minutes."]}}